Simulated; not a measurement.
{"formula": "RbPt2F11", "space_group": "Ibam", "property": "magnetic ground state among collinear orders", "method": {"name": "r²SCAN", "program": "dft", "known_error": "On insulators without a U in our tests, it told rightly whether a magnet has a net moment or is an antiferromagnet in 124 of 135, missed measured ordered moments by 0.4 μB on average, and gave an order to 9 of 22 that really have none. Its competing phases and elements may have used any of our builds. Put on one zero, their energies agreed within 0.13 meV per atom in nine of ten, but about one magnetic run in fifty ended in another state."}, "notes": ["The moments are spins alone, and a site's is that within a sphere whose radius is about 0.4 of its atom's shortest bond.", "A label such as F3 counts that element's sites, in the structure's order.", "The values with spin–orbit coupling rest on a further run, with no atom moved and the spins started along c. All the others leave it out.", "The magnetic orders were compared without spin–orbit coupling, which is strong on Pt, and can change which is lowest."], "caution": "Some of these results are doubtful; see the notes after them.", "structure": {"cell": {"a": 9.185, "b": 9.949, "c": 10.975}, "sites": [["Rb", "4a", 0, 0, 0.25], ["Pt", "8j", 0.1211, 0.3313, 0], ["F", "4d", 0.5, 0, 0], ["F", "8j", 0.2707, 0.6709, 0], ["F", "16k", 0.0019, 0.2567, 0.1212], ["F", "16k", 0.241, 0.4065, 0.121]], "relaxed_in": "r²SCAN", "starting_structure": "a calculated one from the Alexandria database"}, "values": {"magnetic_order": "antiferromagnetic", "kind_of_order_is_decided_in_this_method": false, "net_moment_μB_per_formula_unit": 0.0, "site_moments_μB": {"Pt": [0.39, -0.39], "F3": [0.11, -0.11], "F4": [0.11, -0.11]}, "with_spin_orbit": {"sizes_of_spin_moments_μB": {"Pt": 0.29}}, "without_it_on_the_same_k_points": {"sizes_of_spin_moments_μB": {"Pt": 0.39}}, "list_of_orders": [{"order": "spins opposed in none of the Pt–Pt pairs at 4.03 Å, none at 4.87 Å and all at 5.92 Å", "energy_meV_per_magnetic_atom": -0.3}, {"order": "the ground state's order (spins opposed in all of the Pt–Pt pairs at 4.03 Å, none at 4.87 Å and all at 5.92 Å)", "energy_meV_per_magnetic_atom": -0.2}, {"order": "parallel spins", "energy_meV_per_magnetic_atom": 0}, {"order": "spins opposed in all of the Pt–Pt pairs at 4.03 Å, none at 4.87 Å and none at 5.92 Å", "energy_meV_per_magnetic_atom": 0.2}]}, "ground_state": {"method": "r²SCAN", "program": "dft", "energy_above_hull_meV_per_atom": 4}, "notes_on_the_results": {"notes": ["By their coarse meshes of k-points, the list's energies can be several meV off.", "The crystal's relaxation moved far from the starting structure.", "The magnetic order is undecided, since the lowest states are too close to rank with confidence. One of them has a net moment of 2.0 μB per formula unit, and the values are for another. Spins are opposed in all of the Pt–Pt pairs at 4.03 Å and in none at 4.87 Å. The spins form alternating (100) layers, 2.4 Å apart. The pairs that F bridges at over 140° are Pt–F–Pt at 4.03 Å (180°), all opposed.", "This is the lowest state found from ten collinear starts. The list's distances and energies, per Pt, are from rougher runs with fewer k-points, on the structure relaxed from parallel spins. With the full k-points, and relaxed only where that promised a gain, this state lies 0.2 meV per Pt below parallel spins. Relaxing this order promised next to no gain, so its structure is the one to which the parallel start relaxed. The order that is lowest in the list has no final run to set against this one, so the pattern of the opposed spins is in doubt. The gap depends on the order: in r²SCAN and on the same k-points, another state, with a net moment of 2.0 μB per formula unit, has a gap that is 0.15 eV narrower. The list leaves out further states, from +0.8 up.", "Without a U, the gap in r²SCAN of a compound with moments on an open d shell can be several times too narrow."]}}